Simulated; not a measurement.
{"formula": "Ti4V2Al3C3", "space_group": "C2/c", "property": "orbital make-up of the electronic states", "method": {"name": "r²SCAN, with Löwdin's projections of the states", "program": "our DFT code", "known_error": "In our tests on 61 crystals, our DFT code and VASP agreed within 0.05 eV on a centre and 1 point on a share nine times in ten, but another choice of orbitals often changes a share by 10 to 60% of itself, and typically moves a centre by 0.1 eV, or by 0.3 for an early metal's d and 0.7 for a metal's p."}, "notes": ["Our DFT code projects the states on free atoms' orbitals, made orthogonal by Löwdin's method, and our own script averages over energy, so counts and shares are approximate.", "A shell's centre is the mean energy of the middle 80% of its filled states, over all its element's atoms, and its marks are the means around their 10% and 90% points. Its count includes its share of the bonds, so a formally empty shell has one too.", "Energies are from the Fermi level, and states are counted down to −17 eV. A shell may have gaps between its marks, so its centre is a mean and needn't be a level. Weight in a distant band can pull a mark far out, and the centre too.", "Densities of states are of both spins, and are converged to about 5%, except beside narrow peaks and in dips. Those at the Fermi level are averaged over about 0.1 eV, so beside a steep edge they take in its tail.", "The rest of the states lies in shells that aren't named, such as most elements' outer s, or in no orbital, as between the atoms. Most metals' empty p shells aren't projected on, so their neighbours' counts and shares take in part of that weight."], "structure": {"cell": {"a": 8.99, "b": 5.192, "c": 13.775, "beta": 102.59}, "sites": [["Ti", "8f", 0.1127, 0.0802, 0.0877], ["Ti", "8f", 0.2192, 0.0847, 0.4122], ["V", "8f", 0.0585, 0.4153, 0.9207], ["Al", "4e", 0, 0.8958, 0.25], ["Al", "8f", 0.1561, 0.4272, 0.2493], ["C", "4c", 0.25, 0.25, 0], ["C", "8f", 0.0815, 0.2553, 0.5]], "relaxed_in": "r²SCAN", "starting_structure": "a calculated one from the Open Quantum Materials Database"}, "values": {"filled_shells": {"Ti 3d": {"electrons_per_atom": 2.9, "centre_eV": -2.36, "lower_mark_eV": -6.4, "upper_mark_eV": -0.5}, "V 3d": {"electrons_per_atom": 3.8, "centre_eV": -2.35, "lower_mark_eV": -5.8, "upper_mark_eV": -0.5}, "Al 3p": {"electrons_per_atom": 2.3, "centre_eV": -2.85, "lower_mark_eV": -6.7, "upper_mark_eV": -1.0}, "C 2p": {"electrons_per_atom": 3.3, "centre_eV": -3.83, "lower_mark_eV": -5.3, "upper_mark_eV": -2.6}}, "states_at_the_fermi_level_per_eV_per_atom": 0.45, "mean_states_per_eV_per_atom_in_ranges_from_the_fermi_level": {"−1.5 to 0 eV": 0.57, "−0.3 to 0 eV": 0.45, "0 to 0.3 eV": 0.41, "0 to 1.5 eV": 0.56}, "shares_at_the_fermi_level_percent": {"Ti 3d": 48, "V 3d": 38, "Al 3p": 6, "C 2p": 2, "the rest": 6}, "states_at_the_fermi_level_per_eV_per_atom_of_its_element": {"Ti 3d": 0.65, "V 3d": 1.02, "Al 3p": 0.11, "C 2p": 0.032}}, "ground_state": {"method": "r²SCAN", "program": "our DFT code", "energy_above_hull_meV_per_atom": 0, "magnetic_order": "none"}, "notes_on_the_results": {"notes": ["Within 1.5 eV of the Fermi level the density of states, per eV and atom and averaged over about 0.1 eV, is highest (1.02) at the upper end of that range. Within 1.5 eV of the Fermi level it is lowest (0.34) at −0.45 eV."]}, "run_times": {"this_property": ["Our DFT code, r²SCAN single point with density of states (24 atoms, 8×8×8 k-mesh, 15×15×15 k-mesh for the density of states): 3.8 min on 16 vCPUs (AMD EPYC)."]}}